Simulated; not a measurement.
{"formula": "LiTcO4·3H2O", "space_group": "P6_3mc", "property": "Seebeck coefficient against doping and temperature", "of": {"carriers": "electrons"}, "method": {"name": "Boltzmann equation at a constant relaxation time, on HSE06's bands with spin–orbit coupling, as our own script fitted them to its levels and r²SCAN's", "program": "The DFT code and BoltzTraP2 26.3.1", "known_error": "In our only tests with gaps over 1 eV in r²SCAN, on three oxides and TiCoSb, whose gaps reach 2.2 eV, it fell short of all 14 measured coefficients, typically by a third."}, "notes": ["BoltzTraP2 interpolated the bands from 35 k-points that symmetry leaves distinct, and misses further points near the edges by about 5 meV.", "Each mass is that of one parabolic band with as many electrons and the same conductivity or Seebeck coefficient.", "The values without an axis are for grains of all orientations side by side.", "While one sign of carrier conducts, the coefficient depends on how the relaxation time changes with energy, and not on its length. The second set of values has scattering in proportion to the density of states, which in doped crystals missed measurements by more, nearly always falling short, and sometimes had the wrong sign.", "Doping only moves the Fermi level in the static crystal's bands, which is crude at 10²¹ per cm³. Phonon drag and polarons are left out, and whether the crystal can be so doped or so heated isn't calculated.", "The remaining notes are on the crystal's structure and ground state.", "The gap in r²SCAN+rVV10 is typically 20 to 30% too narrow, by our tests."], "caution": "Some of these results are doubtful; see the notes after them.", "structure": {"cell": {"a": 7.782, "c": 5.3}, "sites": [["Li", "2a", 0, 0, 0], ["Tc", "2b", "1/3", "2/3", 0.2021], ["O", "2b", "1/3", "2/3", 0.8808], ["O", "6c", 0.1216, 0.8784, 0.7498], ["O", "6c", 0.454, 0.546, 0.3062], ["H", "12d", 0.0667, 0.3314, 0.7543]], "relaxed_in": "r²SCAN+rVV10", "starting_structure": "a calculated one from the Materials Project"}, "values": {"net_doping_per_cm3": [1e+18, 1e+19, 1e+20, 1e+21], "seebeck_coefficient_microvolt_per_K": {"300 K": [-890, -691, -493, -293], "600 K": [-905, -706, -508, -308], "900 K": [-904, -706, -507, -307]}, "seebeck_coefficient_with_scattering_by_density_of_states_microvolt_per_K": {"300 K": [-907, -709, -511, -316], "600 K": [-937, -739, -540, -340], "900 K": [-930, -732, -534, -333]}, "seebeck_coefficient_by_axis_microvolt_per_K": {"a": {"300 K": [-866, -668, -469, -269], "600 K": [-880, -682, -483, -282], "900 K": [-883, -684, -486, -284]}, "c": {"300 K": [-911, -712, -514, -314], "600 K": [-921, -722, -524, -323], "900 K": [-916, -718, -519, -318]}}, "conductivity_over_relaxation_time_1e18_per_ohm_m_s": {"300 K": [0.0012, 0.012, 0.12, 1.2], "600 K": [0.001, 0.01, 0.1, 1.0], "900 K": [0.00083, 0.0083, 0.083, 0.82]}, "conductivity_over_relaxation_time_by_axis_1e18_per_ohm_m_s": {"a": {"300 K": [0.00088, 0.0088, 0.088, 0.85], "600 K": [0.00059, 0.0059, 0.059, 0.57], "900 K": [0.00043, 0.0043, 0.043, 0.42]}, "c": {"300 K": [0.002, 0.02, 0.2, 2.0], "600 K": [0.0019, 0.019, 0.19, 1.9], "900 K": [0.0016, 0.016, 0.16, 1.6]}}, "fermi_level_above_the_conduction_band_bottom_eV": {"300 K": [-0.21, -0.15, -0.1, -0.03], "600 K": [-0.47, -0.35, -0.23, -0.11], "900 K": [-0.73, -0.55, -0.37, -0.19]}, "conductivity_mass_in_electron_masses": {"300 K": [23, 23, 23, 23], "600 K": [28, 28, 28, 28], "900 K": [34, 34, 34, 35]}, "seebeck_mass_in_electron_masses": {"300 K": [21, 21, 21, 21], "600 K": [12, 12, 12, 12], "900 K": [8.0, 8.0, 8.0, 7.7]}, "highest_power_factor_over_relaxation_time_1e10_W_per_m_K2_s": {"300 K": 11, "600 K": 9.4, "900 K": 7.7}, "doping_at_that_power_factor_per_cm3": {"300 K": 1e+21, "600 K": 1e+21, "900 K": 1e+21}, "seebeck_coefficient_at_that_power_factor_microvolt_per_K": {"300 K": -293, "600 K": -308, "900 K": -307}, "gap_of_these_bands_eV": 5.02}, "ground_state": {"method": "r²SCAN+rVV10", "program": "dft", "energy_above_hull_meV_per_atom": 0, "magnetic_order": "none"}, "notes_on_the_results": {"notes": ["The electrons are so heavy that they may hop rather than move in bands, which the calculation assumes.", "The bands are r²SCAN's, corrected by a fit to HSE06's own levels at 42 k-points. Near the edges the fit misses a point that is left out of it by about 29 meV, on average.", "The bands have a gap of 5.02 eV, against a gap of 3.94 eV in r²SCAN with spin–orbit coupling.", "Within 0.3 eV of their bottom, the conduction bands have minima at A (one valley, shared by 2 bands) and at A (one valley, shared by 2 bands, 0.02 eV higher). Near the valence band's top the fit misses one of HSE06's own levels by 82 meV. Valleys with a barrier of under 15 meV between them count as one.", "The highest power factor is sought among the dopings of 10¹⁷ to 10²¹ per cm³ that give the coefficient the carriers' own sign, and leave the Fermi level within 0.5 eV of the gap. At 300, 600 and 900 K it is still rising at one of those limits."]}, "run_times": {"this_property": ["r²SCAN single point, 2 runs (30 atoms): 9 s (45 k-points) and 19 s (175 k-points) on 4 vCPUs (AMD EPYC).", "r²SCAN single point with band energies, 2 runs (30 atoms, 45 k-points): 9 s (bands at 44 k-points) and 9 s (bands at 23 k-points) on 16 vCPUs (AMD EPYC).", "r²SCAN+SOC single point with band energies, 5 runs (30 atoms, 45 k-points): from 15 s (bands at 5 k-points) to 34 s (bands at 40 k-points) on 16 vCPUs (AMD EPYC), summing to 1.8 min.", "Gaussian-process model of a hybrid's correction to the bands, 5 runs: 1 to 3 s each on 4 vCPUs, summing to 8 s.", "HSE06+SOC single point with band energies, 6 runs (30 atoms, 36 k-points, light settings): from 1.8 min (bands at 1 k-point) to 4.0 min (bands at 6 k-points) on 32 vCPUs (AMD EPYC), summing to 20 min.", "BoltzTraP2, band interpolation and Boltzmann transport (30 atoms, 40 bands, 35 irreducible k-points): 11 s on 4 vCPUs (Intel Xeon).", "BoltzTraP2, band interpolation and search for valleys (30 atoms, 40 bands, 35 irreducible k-points): 4 s on 4 vCPUs (Intel Xeon).", "Together these used 11 vCPU-hours."]}}